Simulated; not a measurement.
{"formula": "TiCo", "space_group": "Pm-3m", "property": "optical response and colour of a metal", "method": {"name": "r²SCAN", "program": "dft", "known_error": "In our tests on 21 metals, its reflectance near 633 nm missed the measured one by 4 percentage points in the median, but by 19 to 28 in copper, TiN and AuAl₂, and in an earlier test by 38 in VN."}, "notes": ["The spectrum is that of independent particles, without local fields or spin–orbit coupling. The free electrons' damping isn't calculated, but taken as 0.1 eV. The transitions between bands are smeared by 0.1 eV, and their lifetimes, which would smooth peaks and dips, are left out.", "A reflectance is a flat surface's at normal incidence, and the colour is that of its mirror reflection in daylight. They and ε are means over polarisations. The film is free-standing and has that mean ε, and the sunlight is AM1.5G. The sphere is far smaller than the wavelength, and a value for a range is a mean over photon energy.", "These are the figures of the magnetic order that is given, and can change much with that order. The plasma energy and colour can be far off if the moments are false.", "The lowest plasmon is taken as the first energy at which ε₁ rises through zero with an ε₂ under 2, or under 5 if that zero is sharp. The strongest peak of energy loss can lie far higher. Over 8 eV ε₁ often grazes zero, so the plasmon can be many eV wide, and another zero could have counted. Its energy hasn't been tested against measurement.", "The remaining notes are on the crystal's structure and ground state.", "r²SCAN can give a metal moments that are too large, or that the real one lacks, and can choose the wrong order."], "structure": {"cell": {"a": 2.988}, "sites": [["Ti", "1a", 0, 0, 0], ["Co", "1b", 0.5, 0.5, 0.5]], "relaxed_in": "r²SCAN", "starting_structure": "a calculated one from the Materials Project"}, "values": {"unscreened_plasma_energy_of_free_electrons_eV": 4.73, "lowest_plasmon_eV": 8.72, "interband_onset_eV": null, "reflectance_percent": {"450 nm": 54, "550 nm": 48, "633 nm": 47, "650 nm": 47}, "permittivity_at_633_nm": {"ε1": 14, "ε2": 18}, "interband_ε2": {"0.5 eV": 28, "0.75 eV": 23, "1 eV": 9.0, "1.25 eV": 9.7, "1.5 eV": 13, "2 eV": 18, "3 eV": 30, "5 eV": 8.8}, "colour_CIELAB": {"L*": 75, "a*": 2, "b*": -6, "C*": 6}, "sunlight_absorbed_by_an_opaque_piece_percent": 49, "daylight_through_a_10_nm_film_percent": 21, "absorption_of_a_small_sphere_in_water_um2_per_um3": {"400 to 700 nm": 7.3, "700 to 1350 nm": 6.2}, "mean_interband_ε2_from_800_to_2500_nm": 15}, "ground_state": {"method": "r²SCAN", "program": "dft", "energy_above_hull_meV_per_atom": 0, "magnetic_order": "ferromagnetic"}, "notes_on_the_results": {"notes": ["The mean ε₁ first rises through zero at 1.08 eV, but with an ε₂ of 10 that is too damped to count as a plasmon. The lowest zero that is sharp, or has little loss, is the plasmon at 8.72 eV.", "Up to 8 eV, the mean ε₂ of the transitions between bands has local peaks of 28 at 0.5 eV, 30 at 3.0 eV, 4.2 at 7.0 eV and 3.6 at 7.7 eV. It is already over 1 at 0.3 eV, the lowest energy that is looked at, so no onset is given. A clear window, in which it stays under 1 just above the plasmon, is looked for only where the plasmon lies under 5 eV.", "Between 0.5 and 5 eV, a small sphere of it in water absorbs with its most prominent peak at 1.05 eV, where its cross-section for each volume is 11 μm² per μm³ and ε is −2.2 + 10i. By 5 eV that cross-section has risen further, to 60. The sphere's plasmon needs ε₁ near −3.5 and a small ε₂."]}, "run_times": {"this_property": ["r²SCAN single point with independent-particle optics (2 atoms, 8,192 k-points, 20 empty bands, spin-polarised): 93 s on 4 vCPUs (AMD EPYC)."]}}